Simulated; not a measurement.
{"material": "amorphous SiO₂/largely crystalline HfO₂ with an oxide layer of 50% Ta and 50% W, at 3.6×10¹⁴ cations/cm²", "family": "thinner and thicker dipole layers between amorphous silica and largely crystalline hafnia", "design": {"dopant": "W", "codopant": "Ta", "share": 50, "cations": 4}, "added_cations_1e14_per_cm2": {"Ta": 1.81, "W": 1.81}, "method": "Learned potentials made this structure. NEP89 quenched the two films, and PET-MAD relaxed them, and then, with every mass set to 25 u, melted the middle of the stack at 5000 K, held it at 3200 K for 4.5 ps, cooled it to 1400 K in 9 ps and then to 100 K, and relaxed it. r²SCAN at 500 eV (PAW, Γ point, dipole correction) then relaxed it for up to 12 steps, towards 0.12 eV/Å. Atoms tagged 0 stayed where the potentials put them, and those tagged 2 moved as one body. The undoped stacks' and crystalline oxides' values were calculated beforehand in the DFT code, with the same PAW files. A threshold shift is the vacuum step of a blank, which is the same stack with a layer of HfO₂, less this stack's. The blank's layer has as many cations as this one. What HSE06 adds to the blank is taken from a blank with eight. No cell was tested for whether bonds still join the silica to the hafnia.", "check_against_measurements": "At this dose the method failed its check. With La, Al and Y, mean shifts from the blank were 0.165 V off, where predicting no shift gives 0.166, though the three came out in the measured order. From the stack with no layer, which wasn't the check's zero, they were 0.05 V off. The measured values were interpolated or scaled from other doses, and the other elements and quantities are unchecked at this one. Measured with Ta alone, in other stacks: about +0.1 V from a cap of unknown dose (Sato et al., VLSI Symposium 2008). No measured shift was compared for W.", "limits": "There is no silicon channel, gate metal or fixed charge, and the layer was put at the interface by hand. The potentials have no explicit long-range electrostatics. PET-MAD's energies favour large dipoles more than r²SCAN's do, so it probably exaggerates differences between layers. The slab's free faces can set its gap. The melt's height is fixed by an assumed volume for each oxide, which the added thickness mostly repeats.", "note": "This is one small glass. Its step scatters from glass to glass by 0.6 to 1.2 V, depending on the layer, so only the mean of many is a prediction. A state's shares are as the DFT code divides it among the atoms, and another division would give other shares.", "zero_of_the_shifts": "The blank only adds HfO₂ to HfO₂, which should shift nothing, yet its vacuum step lies 0.21 ± 0.05 V from that of the stack with no layer, for an unknown cause. So the zero of these shifts is unsure by about that much, and those from the blank were mostly more negative than the measured ones. This layer's mean shift is negative from the blank and positive from the stack with no layer, so the calculation doesn't show which way it moves a threshold.", "threshold_shift_of_all_cells_V": {"mean": -0.165, "standard_error": 0.078, "cells": 126, "mean_from_the_stack_with_no_layer": 0.047}, "r2SCAN": {"vacuum_step_hafnia_less_silica_eV": -2.632, "slab_gap_eV": 2.661, "highest_filled_state_shares": {"Si": 0.03, "O": 0.95, "Hf": 0.01, "Ta": 0.0, "W": 0.0}, "lowest_empty_state_shares": {"Si": 0.0, "O": 0.38, "Hf": 0.04, "Ta": 0.04, "W": 0.54}, "threshold_shift_V": 0.811, "largest_force_left_eV_per_angstrom": 0.107, "dopants": {"Ta": {"effective_coordination_number": 5.18, "oxygen_bond_angstrom": 1.958, "share_of_its_oxygens_on_Si": 0.17, "share_of_its_oxygens_on_Hf": 0.67}, "W": {"effective_coordination_number": 5.33, "oxygen_bond_angstrom": 1.899, "share_of_its_oxygens_on_Si": 0.0, "share_of_its_oxygens_on_Hf": 0.75}}, "Si_O_Si_bridges": 43, "oxygens_on_one_Si": 10, "O_O_bonds": 0}, "structure_from_the_learned_potentials": {"cell_angstrom": [10.5, 10.5, 28.0], "elements": "Si Si Si O O O O O Si O O O O O O O O O Si O Si O O O Si O O O O O Si O Si O O Si Si O Si Si Si O O O Si O O O Si O O Si O Si Si O O O O O O O O Si O O O Si Si O Si Si Hf O O Hf Hf O Hf O O O O O O Hf O Hf O Hf Hf O O Hf Hf O O O O Hf O O Hf O O O O Hf Hf Hf O Hf O O O O O Hf O O O O O Hf O Hf Hf O Hf O O O Hf O Hf O O O O O Hf O O O O O Ta O O O O W W O O Ta O O O", "tags": "101000110010010110110100101010110101100011110110011011010001100101011000122122212221121222221212122211121121112211112121112121221111222221211121111111111111111", "positions_angstrom": [[4.816, 8.215, 11.292], [5.356, 6.507, 5.753], [5.454, 1.727, 9.11], [4.18, 5.397, 5.592], [1.628, 4.806, 5.521], [1.114, 8.47, 7.687], [4.508, 2.503, 10.185], [8.621, 2.997, 11.158], [8.049, 5.33, 5.965], [6.78, 2.412, 8.418], [1.699, 8.195, 17.455], [6.089, 2.103, 5.901], [2.906, 4.525, 7.816], [0.869, 1.298, 17.813], [0.042, 10.028, 5.888], [5.928, 1.29, 12.774], [5.16, 7.008, 12.323], [6.75, 5.894, 5.16], [2.907, 5.611, 9.08], [5.74, 9.37, 11.956], [1.043, 8.726, 6.095], [5.347, 7.99, 9.761], [2.514, 9.02, 5.536], [9.442, 9.755, 8.221], [0.619, 1.767, 9.374], [4.476, 9.098, 7.439], [3.219, 8.54, 11.265], [7.927, 3.803, 6.473], [1.353, 9.988, 12.485], [8.487, 1.21, 6.67], [9.63, 4.074, 10.496], [2.113, 1.427, 9.943], [0.017, 8.71, 8.845], [10.27, 5.056, 11.63], [3.513, 2.834, 5.879], [2.942, 7.681, 18.356], [9.15, 1.485, 11.505], [0.571, 7.324, 5.435], [4.574, 1.642, 6.252], [4.758, 7.742, 8.273], [3.123, 2.142, 10.995], [10.014, 0.981, 10.238], [5.978, 0.508, 10.026], [3.39, 1.498, 12.469], [0.358, 5.767, 5.874], [0.294, 3.332, 9.636], [0.969, 9.284, 9.992], [5.62, 6.753, 7.336], [9.351, 6.058, 8.399], [1.495, 5.865, 9.858], [8.808, 4.97, 9.441], [4.083, 9.208, 5.858], [3.955, 5.292, 10.322], [1.024, 6.059, 11.424], [9.804, 0.37, 7.092], [9.672, 7.398, 9.237], [4.896, 7.964, 5.134], [0.142, 5.61, 7.494], [4.504, 1.344, 7.857], [7.996, 0.361, 11.629], [2.481, 3.547, 11.417], [0.369, 1.413, 7.797], [4.37, 0.25, 5.435], [3.429, 4.794, 11.821], [9.456, 5.36, 5.138], [0.673, 7.58, 11.796], [3.315, 7.041, 8.44], [1.614, 8.867, 11.41], [6.4, 0.283, 11.578], [8.207, 6.273, 7.285], [3.06, 4.377, 6.193], [7.349, 2.369, 6.882], [5.024, 6.224, 14.077], [9.904, 5.044, 22.81], [6.408, 7.851, 22.865], [6.194, 7.237, 17.546], [1.158, 9.002, 22.434], [9.906, 10.294, 22.811], [8.155, 3.752, 22.439], [4.515, 2.48, 17.755], [1.156, 7.532, 21.044], [1.154, 5.008, 20.852], [2.905, 5.045, 22.805], [5.975, 0.02, 17.08], [8.02, 8.526, 17.172], [2.906, 1.169, 21.336], [8.47, 1.18, 17.561], [8.158, 9.001, 22.439], [6.403, 2.602, 22.866], [6.405, 1.165, 21.341], [1.155, 3.752, 22.434], [8.153, 2.281, 21.052], [2.755, 3.648, 18.77], [2.907, 6.418, 21.336], [8.148, 4.738, 18.764], [4.664, 10.258, 20.853], [4.256, 8.115, 17.435], [2.907, 7.855, 22.861], [4.661, 5.009, 20.854], [4.656, 3.752, 22.436], [9.806, 3.451, 18.764], [2.82, 6.216, 19.036], [1.336, 9.991, 18.693], [8.157, 7.531, 21.05], [2.309, 5.824, 12.382], [8.073, 3.464, 16.798], [8.155, 5.005, 20.855], [0.05, 10.466, 13.892], [8.196, 8.147, 15.267], [6.468, 1.951, 17.22], [4.658, 7.533, 21.047], [9.904, 1.166, 21.338], [3.563, 7.263, 14.805], [9.932, 5.996, 19.152], [3.014, 8.871, 19.454], [6.477, 6.072, 19.224], [8.155, 10.256, 20.856], [3.016, 8.994, 15.648], [6.405, 5.042, 22.813], [9.903, 9.771, 18.936], [6.962, 4.832, 14.381], [2.988, 2.165, 15.68], [1.154, 10.258, 20.852], [7.923, 9.991, 18.633], [9.909, 7.854, 22.862], [4.712, 10.145, 18.68], [4.66, 9.002, 22.436], [1.154, 2.281, 21.044], [0.915, 4.655, 18.798], [10.209, 1.25, 15.462], [6.364, 0.899, 19.271], [7.874, 5.87, 17.035], [6.407, 6.416, 21.339], [4.656, 2.283, 21.046], [9.905, 6.417, 21.337], [6.406, 10.292, 22.814], [2.907, 10.295, 22.804], [8.864, 9.469, 14.08], [2.904, 2.604, 22.86], [4.207, 10.284, 14.6], [4.732, 4.43, 18.732], [2.919, 1.012, 19.26], [9.906, 2.604, 22.863], [6.232, 8.732, 18.997], [1.266, 9.479, 15.143], [5.003, 5.549, 17.173], [4.549, 1.48, 14.048], [10.008, 1.56, 12.834], [1.135, 3.515, 17.0], [3.08, 0.063, 17.182], [6.53, 3.505, 18.793], [2.645, 2.116, 17.42], [8.362, 4.93, 15.424], [9.197, 6.472, 14.873], [4.426, 4.522, 13.071], [9.894, 2.403, 16.78], [9.735, 3.808, 15.153], [5.725, 2.234, 15.347], [6.354, 7.406, 15.299]]}, "structure_after_r2SCAN": {"cell_angstrom": [10.5, 10.5, 28.0], "elements": "Si Si Si O O O O O Si O O O O O O O O O Si O Si O O O Si O O O O O Si O Si O O Si Si O Si Si Si O O O Si O O O Si O O Si O Si Si O O O O O O O O Si O O O Si Si O Si Si Hf O O Hf Hf O Hf O O O O O O Hf O Hf O Hf Hf O O Hf Hf O O O O Hf O O Hf O O O O Hf Hf Hf O Hf O O O O O Hf O O O O O Hf O Hf Hf O Hf O O O Hf O Hf O O O O O Hf O O O O O Ta O O O O W W O O Ta O O O", "tags": "101000110010010110110100101010110101100011110110011011010001100101011000122122212221121222221212122211121121112211112121112121221111222221211121111111111111111", "positions_angstrom": [[4.902, 8.092, 11.264], [5.356, 6.507, 5.753], [5.473, 1.696, 9.09], [4.18, 5.397, 5.592], [1.628, 4.806, 5.521], [1.114, 8.47, 7.687], [4.581, 2.495, 10.187], [8.704, 2.939, 11.152], [8.049, 5.33, 5.965], [6.78, 2.412, 8.418], [1.891, 7.862, 17.247], [6.089, 2.103, 5.901], [2.906, 4.525, 7.816], [1.076, 1.032, 17.733], [0.042, 10.028, 5.888], [6.032, 1.147, 12.663], [5.252, 6.856, 12.256], [6.75, 5.894, 5.16], [2.908, 5.606, 9.064], [5.853, 9.233, 11.897], [1.043, 8.726, 6.095], [5.409, 7.914, 9.732], [2.514, 9.02, 5.536], [9.442, 9.755, 8.221], [0.692, 1.764, 9.35], [4.476, 9.098, 7.439], [3.306, 8.428, 11.256], [7.927, 3.803, 6.473], [1.508, 10.006, 12.382], [8.487, 1.21, 6.67], [9.681, 4.046, 10.485], [2.204, 1.396, 9.842], [0.017, 8.71, 8.845], [10.303, 5.033, 11.634], [3.513, 2.834, 5.879], [3.151, 7.352, 18.124], [9.18, 1.402, 11.466], [0.571, 7.324, 5.435], [4.574, 1.642, 6.252], [4.758, 7.742, 8.273], [3.188, 2.075, 10.935], [10.164, 0.955, 10.274], [5.924, 0.405, 9.945], [3.484, 1.362, 12.372], [0.358, 5.767, 5.874], [0.358, 3.324, 9.628], [1.014, 9.219, 9.985], [5.62, 6.753, 7.336], [9.351, 6.058, 8.399], [1.509, 5.873, 9.869], [8.848, 4.948, 9.445], [4.083, 9.208, 5.858], [3.948, 5.228, 10.289], [1.067, 6.028, 11.441], [9.804, 0.37, 7.092], [9.668, 7.399, 9.241], [4.896, 7.964, 5.134], [0.142, 5.61, 7.494], [4.504, 1.344, 7.857], [8.049, 0.251, 11.394], [2.491, 3.434, 11.411], [0.369, 1.413, 7.797], [4.37, 0.25, 5.435], [3.443, 4.688, 11.768], [9.456, 5.36, 5.138], [0.772, 7.558, 11.854], [3.315, 7.041, 8.44], [1.718, 8.812, 11.366], [6.46, 0.148, 11.453], [8.207, 6.273, 7.285], [3.06, 4.377, 6.193], [7.349, 2.369, 6.882], [5.186, 5.974, 13.959], [10.115, 4.682, 22.577], [6.619, 7.489, 22.632], [6.407, 6.92, 17.308], [1.369, 8.64, 22.201], [10.117, 9.932, 22.578], [8.366, 3.39, 22.206], [4.708, 2.16, 17.561], [1.367, 7.17, 20.811], [1.366, 4.646, 20.619], [3.116, 4.683, 22.573], [6.16, -0.315, 16.86], [8.235, 8.197, 16.949], [3.117, 0.807, 21.103], [8.658, 0.856, 17.34], [8.369, 8.639, 22.206], [6.614, 2.24, 22.633], [6.616, 0.803, 21.108], [1.367, 3.39, 22.201], [8.365, 1.919, 20.819], [2.958, 3.309, 18.612], [3.118, 6.056, 21.103], [8.344, 4.396, 18.525], [4.876, 9.896, 20.62], [4.468, 7.8, 17.23], [3.118, 7.493, 22.628], [4.872, 4.647, 20.621], [4.868, 3.39, 22.203], [10.022, 3.137, 18.542], [3.029, 5.879, 18.798], [1.54, 9.658, 18.476], [8.368, 7.169, 20.817], [2.348, 5.712, 12.378], [8.266, 3.143, 16.601], [8.366, 4.643, 20.623], [0.117, 10.219, 13.745], [8.446, 7.795, 15.049], [6.657, 1.624, 17.005], [4.87, 7.171, 20.815], [10.115, 0.804, 21.106], [3.722, 6.955, 14.711], [10.14, 5.666, 18.93], [3.21, 8.518, 19.247], [6.682, 5.727, 18.983], [8.366, 9.894, 20.623], [3.073, 8.692, 15.422], [6.616, 4.68, 22.58], [10.107, 9.469, 18.7], [7.18, 4.478, 14.174], [3.176, 1.867, 15.498], [1.366, 9.896, 20.619], [8.127, 9.653, 18.394], [10.12, 7.492, 22.629], [4.913, 9.784, 18.45], [4.871, 8.64, 22.204], [1.365, 1.919, 20.812], [1.145, 4.361, 18.561], [10.557, 0.885, 15.389], [6.563, 0.546, 19.044], [8.106, 5.541, 16.797], [6.618, 6.054, 21.107], [4.868, 1.921, 20.813], [10.116, 6.055, 21.104], [6.618, 9.93, 22.582], [3.118, 9.933, 22.571], [8.942, 9.184, 13.872], [3.115, 2.242, 22.627], [4.268, 10.0, 14.387], [4.947, 4.105, 18.501], [3.164, 0.66, 19.04], [10.118, 2.242, 22.63], [6.446, 8.388, 18.777], [1.288, 9.0, 14.901], [5.215, 5.217, 16.926], [4.627, 1.226, 13.926], [9.89, 1.359, 12.884], [1.376, 3.197, 16.81], [3.198, -0.268, 16.957], [6.731, 3.166, 18.589], [2.838, 1.806, 17.249], [8.587, 4.586, 15.195], [9.435, 6.111, 14.636], [4.49, 4.354, 12.962], [10.094, 2.096, 16.617], [9.971, 3.439, 15.004], [5.876, 1.944, 15.191], [6.591, 7.092, 15.112]]}, "run_times": ["melt and quench of 2 cells with the learned potential PET-MAD, 64 runs (159 atoms): 2,509 to 5,052 s each on 4 vCPUs (AMD EPYC, Intel Xeon).", "r²SCAN relaxation, 128 runs (159 atoms): 104 to 680 s each on 16 vCPUs (AMD EPYC, Intel Xeon).", "HSE06 single point, 4 runs (159 atoms): 399 to 726 s each on 16 vCPUs (AMD EPYC)."]}